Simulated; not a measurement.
{"formula": "Mg14MnTiO16", "space_group": "Pmmm", "property": "effective masses", "method": {"name": "r²SCAN+U without spin–orbit coupling or phonons, as the bare bands' conductivity masses, averaged over each edge's carriers at 300 K", "program": "The DFT code and BoltzTraP2 26.3.1"}, "notes": ["A carrier's mass is the harmonic mean over directions.", "The distance to the next band is the least at one k-point, among the states within 0.1 eV of the edge.", "The moments are held in their order, which a real crystal may have lost at 300 K. Another order, even of nearly the same energy, can halve or double a heavy mass.", "Values are capped at 50 mₑ. A heavier mass is only rough, and the interpolation's noise can make it far too light.", "The calculated cell is nearly 32 copies of a smaller one. That folds the bands, so the next band can be the same one, brought from another wavevector.", "These masses can depend strongly on the U, and with the same U two codes differed by a quarter in one of our tests. Real carriers in such a crystal may hop as small polarons, which are left out.", "The remaining notes are on the crystal's structure and ground state.", "In our tests on oxides, the gap in r²SCAN with a U missed measured ones by 0.5 eV on average, and was about as often too wide as too narrow.", "r²SCAN+U can choose the wrong magnetic order, or give one to a crystal that really has none."], "caution": "Some of these results are doubtful; see the notes after them.", "values": {"electron_mass_mₑ": 0.37, "electron_masses_by_direction_mₑ": {"along c": 0.37, "along b": 0.37, "along a": 0.38}, "electron_density_of_states_mass_mₑ": 0.37, "effective_density_of_conduction_states_at_300_K_per_cm3": 5.6e+18, "distance_to_the_next_conduction_band_of_its_spin_eV": 0.33, "hole_mass_mₑ": 21, "hole_masses_by_direction_mₑ": {"along b": 10, "along a": 28, "along c": "over 50"}, "hole_density_of_states_mass_mₑ": 16, "effective_density_of_valence_states_at_300_K_per_cm3": 1.6e+21, "distance_to_the_next_valence_band_of_its_spin_eV": 0.0}, "structure": {"cell": {"a": 4.236, "b": 8.473, "c": 8.514}, "sites": [["Mg", "1a", 0, 0, 0], ["Mg", "1e", 0, 0.5, 0], ["Mg", "2o", 0.5, 0.2502, 0], ["Mg", "2p", 0.5, 0.2476, 0.5], ["Mg", "2s", 0.5, 0, 0.2469], ["Mg", "2t", 0.5, 0.5, 0.2473], ["Mg", "4u", 0, 0.2509, 0.2471], ["Mn", "1c", 0, 0, 0.5], ["Ti", "1g", 0, 0.5, 0.5], ["O", "1b", 0.5, 0, 0], ["O", "1d", 0.5, 0, 0.5], ["O", "1f", 0.5, 0.5, 0], ["O", "1h", 0.5, 0.5, 0.5], ["O", "2m", 0, 0.2493, 0], ["O", "2n", 0, 0.2511, 0.5], ["O", "2q", 0, 0, 0.2418], ["O", "2r", 0, 0.5, 0.2387], ["O", "4v", 0.5, 0.2497, 0.2511]], "relaxed_in": "r²SCAN+U (U = 1.7 eV on Mn and 1.4 eV on Ti)", "starting_structure": "a calculated one from the Materials Project"}, "ground_state": {"method": "r²SCAN+U", "program": "dft", "energy_above_hull_meV_per_atom": 63, "magnetic_order": "antiferromagnetic"}, "notes_on_the_results": {"notes": ["Holes: 10.1 mₑ along b, 28.2 along a and 130 along c, with a harmonic mean of 21.1. Their density-of-states mass, with all bands and valleys, is 15.8 mₑ. At the edge's own wavevector, the next band of its spin lies 0.02 eV lower. Among the states within 0.1 eV of the edge, that vertical distance falls to zero.", "The interpolation failed our checks on a uniform k-mesh of 96 points, so these masses are from one of 250, with any finer points near the band edges.", "The remaining notes are on the crystal's structure and ground state.", "The lowest calculated mixture of competing phases rests on the fitted energy of Mn, with which that metal's compounds are usually off by 0.1 eV for each of its atoms, and seldom by over 0.3. Alloys and other metal-rich compounds of Mn are left out in r²SCAN+U, and one of them might lower the mixture."], "on_the_method": {"known_error": "We have no test on magnets or on bands as narrow as its holes', whose masses depend strongly on the functional and the U, and whose real carriers often hop as small polarons."}}, "run_times": {"this_property": ["r²SCAN+U single point with band energies, 14 runs (64 atoms, 72 k-points, spin-polarised): from 38 s (bands at 1 k-point) to 7.2 min (bands at 320 k-points) on 16 vCPUs (AMD EPYC), summing to 48 min.", "BoltzTraP2, band interpolation and Boltzmann transport, 2 runs (64 atoms, 8 bands): 6 s (229 irreducible k-points) and 32 s (598 irreducible k-points) on 4 vCPUs (AMD EPYC).", "Together these used 13 vCPU-hours."]}}